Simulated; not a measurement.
{"formula": "Cs2Ag2MgBr6", "space_group": "R-3m", "property": "relaxed structure and formation energy", "method": {"name": "r²SCAN+rVV10", "program": "dft"}, "notes": ["A learned potential took the relaxation's first steps, and DFT finished it. No distortion of lower symmetry was looked for, except any that an order of spins or orbitals brings, so the crystal may be unstable against one.", "The hull is built from a list of measured and predicted phases of these elements, in the same method. Most of those were relaxed by a learned potential and then loosely by DFT, which in a few left the potential's cell as it was.", "In our tests the cohesive energies of 22 transition metals missed by 0.4 eV per atom on average, and a compound carries its elements' errors in proportion.", "The formation energy is relative to bcc Cs, fcc Ag, hcp Mg and solid Br₂.", "Our list of phases has no other structure of this formula, so none was compared.", "r²SCAN+rVV10 puts Cu's and Ag's filled d levels too high, so such a compound's gap is typically 1 to 2 eV too narrow, and can close."], "structure": {"cell": {"a": 8.053, "c": 19.495}, "sites": [["Cs", "6c", 0, 0, 0.241], ["Ag", "6c", 0, 0, 0.4263], ["Mg", "3a", 0, 0, 0], ["Br", "18h", 0.1494, 0.8506, 0.0849]], "relaxed_in": "r²SCAN+rVV10", "before_relaxation": {"source": "a calculated one from the Alexandria database", "space_group": "R-3m", "cell": {"a": 8.175, "c": 20.519}, "sites": [["Cs", "6c", 0, 0, 0.2347], ["Ag", "6c", 0, 0, 0.4238], ["Mg", "3a", 0, 0, 0], ["Br", "18h", 0.1492, 0.8508, 0.0826]]}}, "values": {"formation_energy_eV_per_atom": -1.329, "energy_above_hull_meV_per_atom": 74, "cohesive_energy_eV_per_atom": 3.02, "band_gap_eV": 2.48, "gap_is_direct": true, "least_direct_gap_eV": 2.48, "density_g_per_cm3": 4.48, "volume_Å3_per_atom": 33.18, "magnetic_order": "none", "dimensions_of_bonding": 3, "is_polar": false, "nearest_neighbours_Å": {"Ag–Br": 2.57, "Mg–Br": 2.66, "Cs–Ag": 3.61}, "neighbours": {"Cs": "1 Ag at 3.61 Å and 12 Br (3 at 3.69, 6 at 4.04 and 3 at 4.30 Å) [CsBr₁₂ cuboctahedron]", "Ag": "3 Br at 2.57 Å, 1 Ag at 2.87 Å and 1 Cs at 3.61 Å [AgBr₃, with angles of 120°]", "Mg": "6 Br at 2.66 Å [MgBr₆ octahedron, angles 85 to 95°]", "Br": "1 Ag at 2.57 Å, 1 Mg at 2.66 Å and 4 Cs (1 at 3.69, 2 at 4.04 and 1 at 4.30 Å)"}, "lowest_mixture_of_other_formulas": [{"formula": "CsMgBr3", "space_group": "P6_3/mmc", "share_of_atoms": 0.455, "formation_energy_eV_per_atom": -1.908, "structure_is_from": "the Materials Project"}, {"formula": "CsAgBr2", "space_group": "Cmcm", "share_of_atoms": 0.364, "formation_energy_eV_per_atom": -1.254, "structure_is_from": "the Materials Project"}, {"formula": "AgBr", "space_group": "Fm-3m", "share_of_atoms": 0.182, "formation_energy_eV_per_atom": -0.436, "structure_is_from": "the Materials Project"}], "energy_above_that_mixture_meV_per_atom": 74}, "notes_on_the_results": {"notes": ["Through its 3 Br, Ag shares corners with 3 Mg. Through its 6 Br, Mg shares corners with 6 Ag. That count leaves out Cs.", "No moments survive from a start with parallel spins.", "The band gap is direct, at Γ."], "on_the_method": {"known_error": "On compounds with a large volume per atom in our tests, it missed measured formation enthalpies by 0.06 eV per atom and volumes by 1.7% on average. Its competing phases and elements may have used any of our builds. Put on one zero, their energies agreed within 0.13 meV per atom in nine of ten, but about one magnetic run in fifty ended in another state."}}, "run_times": {"relaxation_and_ground_state": ["The learned potential PET-MAD, first guess at the structure, which DFT may not use (11 atoms): 10 s on 4 vCPUs (Intel Xeon).", "r²SCAN+rVV10 single point, 2 runs (11 atoms): 11 s (5×5×5 k-mesh) and 12 s (3×3×3 k-mesh, spin-polarised) on 4 vCPUs (Intel Xeon).", "r²SCAN+rVV10 relaxation (11 atoms, 3×3×3 k-mesh, 5 steps): 12 s on 4 vCPUs (Intel Xeon).", "r²SCAN+rVV10 single point with band energies (11 atoms, 3×3×3 k-mesh, bands at 42 k-points): 9 s on 16 vCPUs (Intel Xeon).", "r²SCAN+rVV10 single point with band energies (11 atoms, 3×3×3 k-mesh, bands at 3 k-points): 7 s on 4 vCPUs (AMD EPYC).", "Together these used 5.9 vCPU-minutes."]}}